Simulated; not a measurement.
{"formula": "BaZnAsH", "space_group": "P3m1", "property": "band gap", "method": {"name": "HSE06, without phonons or spin–orbit coupling, but for the values that name the coupling", "program": "dft", "known_error": "In our tests on 150 semiconductors to which it gave 1 to 4 eV, HSE06 missed the measured gap by 0.3 eV on average, and was up to about 1 eV too narrow in ionic ones."}, "notes": ["HSE06's band edges were sought on its k-mesh, at points where the ground state's bands lie at or near their edges, and where its own levels pointed to a narrower gap. So a place that symmetry doesn't fix is usually taken from those bands, and is only rough.", "In our tests on 16 gaps under 4 eV, HSE06 with the coupling was 0.2 eV narrower than measured on average, and it can be 1 eV narrower in an ionic crystal.", "Coordinates of k are in the reciprocal axes of the conventional cell."], "values": {"band_gap_eV": 1.83, "gap_type": "indirect", "valence_top_at": "near k = (0.02, 0, 0.5)", "conduction_bottom_at": "Γ", "least_direct_gap_eV": 2.04, "least_direct_gap_at": "A", "band_gap_with_spin_orbit_eV": 1.77}, "structure": {"cell": {"a": 4.334, "c": 5.076}, "sites": [["Ba", "1a", 0, 0, 0], ["Zn", "1b", "1/3", "2/3", 0.4514], ["As", "1c", "2/3", "1/3", 0.545], ["H", "1b", "1/3", "2/3", 0.1139]], "relaxed_in": "r²SCAN", "starting_structure": "a calculated one from the Alexandria database"}, "ground_state": {"method": "r²SCAN", "program": "dft", "energy_above_hull_meV_per_atom": 0, "band_gap_eV": 1.42, "magnetic_order": "none"}, "notes_on_the_results": {"notes": ["The gap with spin–orbit coupling is HSE06's, less the 0.06 eV that the coupling takes from the gap in r²SCAN on this structure."]}, "run_times": {"this_property": ["HSE06 single point with band energies (4 atoms, 180 k-points, bands at 2 k-points): 19 s on 16 vCPUs (Intel Xeon).", "r²SCAN+SOC single point with band energies (4 atoms, 135 k-points, with a search for the band edges over many further k-points): 5 s on 16 vCPUs (AMD EPYC).", "Together these used 6.4 vCPU-minutes.", "Of these, the runs added for a study of the band edges with spin–orbit coupling (methods run: r²SCAN+SOC) used 80 vCPU-seconds.", "A calculation may also rest on runs that weren't added for it."]}}